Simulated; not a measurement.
{"formula": "Ti8Se3", "space_group": "C2/m", "property": "relaxed structure and formation energy", "method": {"name": "r²SCAN", "program": "dft", "known_error": "On compounds other than oxides and halides in our tests, it missed measured formation enthalpies by 0.06 eV per atom and volumes by 1.6% on average. Its competing phases and elements may have used any of our builds. Put on one zero, their energies agreed within 0.13 meV per atom in nine of ten, but about one magnetic run in fifty ended in another state."}, "notes": ["A learned potential took the relaxation's first steps, and DFT finished it. No distortion of lower symmetry was looked for, except any that an order of spins or orbitals brings, so the crystal may be unstable against one.", "The hull is built from a list of measured and predicted phases of these elements, in the same method. Most of those were relaxed by a learned potential and then loosely by DFT, which in a few left the potential's cell as it was.", "In our tests the cohesive energies of 22 transition metals missed by 0.4 eV per atom on average, and a compound carries its elements' errors in proportion.", "The states at the Fermi level are averaged over about 0.1 eV.", "A label such as Ti1 counts that element's sites, in the structure's order.", "The formation energy is relative to ω-Ti (lower in r²SCAN than its usual form) and trigonal Se.", "Our list of phases has no other structure of this formula, so none was compared.", "r²SCAN can give a metal moments that are too large, or that the real one lacks, and can choose the wrong order."], "caution": "Some of these results are doubtful; see the notes after them.", "values": {"formation_energy_eV_per_atom": -0.767, "energy_above_hull_meV_per_atom": 0, "cohesive_energy_eV_per_atom": 4.86, "band_gap_eV": 0.0, "states_at_fermi_level_per_eV_per_atom": 0.65, "unenhanced_sommerfeld_coefficient_mJ_per_K2_per_mol_of_atoms": 1.53, "density_g_per_cm3": 5.64, "volume_Å3_per_atom": 16.58, "magnetic_order": "antiferromagnetic", "kind_of_order_is_decided_in_this_method": true, "net_moment_μB_per_formula_unit": 0.0, "dimensions_of_bonding": 3, "is_polar": false, "nearest_neighbours_Å": {"Ti–Se": 2.54}, "neighbours": {"Ti1": "4 Se (1 at 2.61, 2 at 2.65 and 1 at 2.70 Å) and 11 Ti (4 at 2.85 to 2.86 and 7 at 3.32 to 3.56 Å)", "Ti2": "2 Se at 2.64 and 2.65 Å and 11 Ti (8 at 2.85 to 2.93 and 3 at 3.31 to 3.44 Å)", "Ti3": "3 Se (1 at 2.59 and 2 at 2.65 Å) and 10 Ti at 2.76 to 3.44 Å", "Ti4": "5 Se (2 at 2.63, 2 at 2.65 and 1 at 2.89 Å) and 12 Ti at 2.98 to 3.57 Å", "Ti5, Ti11 and Ti13": "2 Se at 2.61 to 2.71 Å and 12 Ti at 2.71 to 3.49 Å", "Ti6 and Ti7": "13 Ti at 2.69 to 3.49 Å and 1 Se at 2.67 to 2.70 Å", "Ti8 and Ti12": "4 Se at 2.59 to 2.62 Å and 11 Ti at 2.83 to 3.51 Å", "Ti9 and Ti15": "3 Se at 2.54 to 2.63 Å and 11 Ti at 2.77 to 3.47 Å", "Ti10 and Ti14": "4 Se at 2.60 to 2.64 Å and 11 Ti (4 at 2.84 to 2.93 and 7 at 3.30 to 3.53 Å)", "Ti16": "4 Se at 2.63 Å and 12 Ti at 2.92 to 3.59 Å", "Se1": "7 Ti at 2.59 to 2.64 Å", "Se2, Se4, Se5 and Se6": "8 Ti at 2.60 to 2.71 Å", "Se3": "9 Ti at 2.54 to 2.89 Å"}, "lowest_mixture_of_other_formulas": [{"formula": "Ti45Se16", "space_group": "C2/m", "share_of_atoms": 0.853, "formation_energy_eV_per_atom": -0.739, "structure_is_from": "the Materials Project"}, {"formula": "Ti2Se", "space_group": "Pnnm", "share_of_atoms": 0.147, "formation_energy_eV_per_atom": -0.927, "structure_is_from": "the Materials Project"}], "energy_above_that_mixture_meV_per_atom": 0}, "measured": ["Measured at an unlisted temperature: a = 25.562 Å, b = 3.441 Å, c = 19.701 Å and β = 122.25° (Zeitschrift für Kristallographie 211, 929, 1996; COD 8104098). The relaxed volume is 0.5% smaller. In the measured cell, the relaxed fractional coordinates put every atom within 0.06 Å of its measured place.", "Measured: volume 16.65 Å³/atom (diffraction)."], "structure": {"cell": {"a": 25.517, "b": 3.438, "c": 19.644, "beta": 122.16}, "sites": [["Ti", "4i", 0.0096, 0, 0.4166], ["Ti", "4i", 0.0122, 0, 0.9252], ["Ti", "4i", 0.0622, 0, 0.7871], ["Ti", "4i", 0.1508, 0, 0.6946], ["Ti", "4i", 0.1659, 0, 0.3471], ["Ti", "4i", 0.202, 0, 0.9637], ["Ti", "4i", 0.2379, 0, 0.5427], ["Ti", "4i", 0.2756, 0, 0.8953], ["Ti", "4i", 0.2911, 0, 0.3712], ["Ti", "4i", 0.3024, 0, 0.7449], ["Ti", "4i", 0.3312, 0, 0.1598], ["Ti", "4i", 0.3732, 0, 0.5674], ["Ti", "4i", 0.4036, 0, 0.0858], ["Ti", "4i", 0.4251, 0, 0.9325], ["Ti", "4i", 0.4344, 0, 0.4465], ["Ti", "4i", 0.4543, 0, 0.783], ["Se", "4i", 0.0541, 0, 0.3241], ["Se", "4i", 0.1076, 0, 0.1844], ["Se", "4i", 0.1304, 0, 0.5352], ["Se", "4i", 0.1332, 0, 0.0311], ["Se", "4i", 0.2583, 0, 0.2204], ["Se", "4i", 0.4289, 0, 0.3091]], "relaxed_in": "r²SCAN", "before_relaxation": {"source": "a measured one from the Crystallography Open Database", "space_group": "C2/m", "cell": {"a": 25.562, "b": 3.441, "c": 19.701, "beta": 122.25}, "sites": [["Ti", "4i", 0.0103, 0, 0.4163], ["Ti", "4i", 0.0121, 0, 0.9257], ["Ti", "4i", 0.0611, 0, 0.7863], ["Ti", "4i", 0.1507, 0, 0.6972], ["Ti", "4i", 0.1655, 0, 0.3458], ["Ti", "4i", 0.2013, 0, 0.9648], ["Ti", "4i", 0.2381, 0, 0.5437], ["Ti", "4i", 0.2764, 0, 0.8958], ["Ti", "4i", 0.2915, 0, 0.3698], ["Ti", "4i", 0.3028, 0, 0.7464], ["Ti", "4i", 0.3313, 0, 0.16], ["Ti", "4i", 0.3728, 0, 0.5662], ["Ti", "4i", 0.4047, 0, 0.086], ["Ti", "4i", 0.4251, 0, 0.9325], ["Ti", "4i", 0.4341, 0, 0.4455], ["Ti", "4i", 0.4536, 0, 0.7821], ["Se", "4i", 0.0549, 0, 0.3243], ["Se", "4i", 0.1073, 0, 0.184], ["Se", "4i", 0.1304, 0, 0.5353], ["Se", "4i", 0.1326, 0, 0.0307], ["Se", "4i", 0.2579, 0, 0.2192], ["Se", "4i", 0.4297, 0, 0.309]]}}, "notes_on_the_results": {"notes": ["Through its 1 to 5 Se, each Ti shares a face with 0 to 1 Ti, edges with 0 to 12 Ti, and corners with 7 to 19 Ti (Ti–Se–Ti 64 to 144°).", "The relaxed crystal is itself among the listed phases, one from the Materials Project, and the Materials Project or the COD lists a sample in its space group.", "In its magnetic order, a distortion shifts atoms by up to 0.01 Å, which is averaged out in the structure that is given."]}, "run_times": {"relaxation_and_ground_state": ["The learned potential PET-MAD, first guess at the structure, which DFT may not use (44 atoms): 12 s on 4 vCPUs (Intel Xeon).", "r²SCAN single point, 17 runs: from 21 s (44 atoms, 60 k-points, light settings) to 6.9 min (88 atoms, 72 k-points, spin-polarised) on 16 vCPUs (AMD EPYC), summing to 55 min.", "r²SCAN relaxation, 3 runs (spin-polarised): from 6.1 min (88 atoms, 30 k-points, 5 steps) to 11 min (44 atoms, 90 k-points, 7 steps) on 16 vCPUs (AMD EPYC), summing to 26 min.", "r²SCAN single point, 12 runs (spin-polarised, light settings): from 6.0 min (44 atoms, 60 k-points) to 90 min (88 atoms, 40 k-points) on 16 vCPUs (AMD EPYC), summing to 4.7 h.", "r²SCAN single point (88 atoms, 40 k-points, spin-polarised, light settings): 2.3 h on 32 vCPUs (Intel Xeon).", "r²SCAN single point, with its SCF unconverged (88 atoms, 40 k-points, spin-polarised, light settings): 42 min on 16 vCPUs (AMD EPYC).", "r²SCAN single point with band energies (88 atoms, 72 k-points, bands at 104 k-points, spin-polarised): 18 min on 16 vCPUs (AMD EPYC).", "Together these used 187 vCPU-hours."]}}